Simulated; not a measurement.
{"material": "amorphous SiO₂/largely crystalline HfO₂ with an oxide layer of 75% Ho and 25% Ti", "family": "dipole layers between amorphous silica and largely crystalline hafnia", "design": {"dopant": "Ti", "codopant": "Ho", "share": 75}, "added_cations_1e14_per_cm2": {"Ho": 5.44, "Ti": 1.81}, "method": "Learned potentials made this structure. NEP89 quenched the two films, and PET-MAD relaxed them, and then, with every mass set to 25 u, melted the middle of the stack at 5000 K, held it at 3200 K for 4.5 ps, cooled it to 1400 K in 9 ps and then to 100 K, and relaxed it. r²SCAN in our DFT code at 500 eV (PAW, Γ point, dipole correction) then relaxed it for up to 12 steps, towards 0.12 eV/Å. Atoms tagged 0 stayed where the potentials put them, and those tagged 2 moved as one body. The undoped stacks' and crystalline oxides' values were calculated beforehand in our DFT code, with the same PAW files. A threshold shift is the vacuum step of a blank, which is the same stack with a layer of HfO₂, less this stack's. The learned potential is poor for open 4f shells, so it melted Y in place of Ho, and only the DFT relaxation tells the two apart. There Ho is trivalent, with its 4f electrons held in the core, so their levels are left out of the gap.", "check_against_measurements": "This method missed its check: for six elements, differences between mean shifts were 0.32 V off, where 0.25 was allowed and predicting no change gives 0.44. That supports a large change's direction, and not its size. The other quantities are unchecked. No measured shift was compared for Ho. Measured with Ti alone, in other stacks: about +0.25 V for 1 nm of its oxide (Maeng et al., Applied Physics Letters 96, 082905, 2010).", "limits": "There is no silicon channel, gate metal or fixed charge, and the layer was put at the interface by hand. The potentials have no explicit long-range electrostatics. PET-MAD's energies favour large dipoles more than r²SCAN's do, so it probably exaggerates differences between layers. The slab's free faces can set its gap. The melt's height is fixed by an assumed volume for each oxide, which the added thickness mostly repeats.", "note": "This is one small glass. Its step scatters from glass to glass by 0.6 to 1.2 V, depending on the layer, so only the mean of many is a prediction. A state's shares are as our DFT code divides it among the atoms, and another division would give other shares.", "caution": "Some of these results are doubtful; see the notes after them.", "zero_of_the_shifts": "The blank only adds HfO₂ to HfO₂, which should shift nothing, yet its vacuum step lies 0.26 ± 0.05 V from that of the stack with no layer, for an unknown cause. So the zero of these shifts is unsure by about that much, and those from the blank were mostly more negative than the measured ones. This layer's mean shift is negative from the blank and positive from the stack with no layer, so the calculation doesn't show which way it moves a threshold.", "threshold_shift_of_all_cells_V": {"mean": -0.199, "standard_error": 0.074, "cells": 127, "mean_from_the_stack_with_no_layer": 0.061}, "r2SCAN": {"vacuum_step_hafnia_less_silica_eV": -3.042, "slab_gap_eV": 2.757, "highest_filled_state_shares": {"Si": 0.04, "O": 0.95, "Hf": 0.0, "Ti": 0.0, "Ho": 0.01}, "lowest_empty_state_shares": {"Si": 0.0, "O": 0.25, "Hf": 0.07, "Ti": 0.66, "Ho": 0.02}, "threshold_shift_V": 1.498, "largest_force_left_eV_per_angstrom": 0.071, "dopants": {"Ho": {"effective_coordination_number": 5.19, "oxygen_bond_angstrom": 2.237, "share_of_its_oxygens_on_Si": 0.31, "share_of_its_oxygens_on_Hf": 0.58}, "Ti": {"effective_coordination_number": 3.76, "oxygen_bond_angstrom": 1.837, "share_of_its_oxygens_on_Si": 0.0, "share_of_its_oxygens_on_Hf": 0.67}}, "Si_O_Si_bridges": 44, "oxygens_on_one_Si": 8, "O_O_bonds": 0}, "structure_from_the_learned_potentials": {"cell_angstrom": [10.5, 10.5, 29.0], "elements": "Si O Si Si Si O O O O Si O O Si O O O O O Si O O Si O O Si Si O Si O Si O O O O Si O O Si O Si O O O Si Si O Si Si Si O Si O O O Si O O O O O O O O Si O O O O O Si O O Hf O Hf O O O O O O Hf O O O Hf Hf O Hf O O Hf Hf Hf O O Hf O Hf O O Hf Hf Hf O Hf O O O Hf O O Hf Hf Hf O O O O O O Hf O O Hf O O O O O O O O O O Hf O O Hf Hf O O O O O O O Ti Ho O Ho O O O O O O O Ho O Ho Ho O Ti Ho", "tags": "000010011100010000011100110110011101101110000110110000111001101111001000221212122212212122222111211121122122221122122121122111222221111112111111111111111111111111111", "positions_angstrom": [[8.664, 9.329, 6.182], [10.185, 8.838, 6.121], [7.684, 6.596, 6.035], [7.259, 2.282, 8.461], [8.535, 6.398, 12.721], [2.057, 10.131, 6.103], [5.978, 1.662, 7.667], [2.718, 5.229, 10.864], [3.76, 7.568, 11.827], [2.885, 2.448, 8.985], [9.453, 3.037, 5.188], [3.985, 9.291, 7.578], [4.941, 5.082, 6.208], [1.685, 10.055, 10.696], [10.035, 4.465, 7.437], [1.264, 8.725, 8.166], [8.048, 9.364, 7.702], [1.68, 3.224, 8.234], [7.469, 8.053, 8.501], [3.69, 10.227, 12.385], [3.571, 7.266, 9.254], [2.065, 10.262, 12.287], [6.226, 5.941, 5.692], [8.746, 0.332, 5.571], [5.366, 4.38, 9.121], [2.902, 6.822, 10.658], [8.416, 2.32, 7.345], [8.128, 1.582, 11.218], [4.319, 3.138, 9.023], [5.539, 1.998, 6.121], [4.389, 0.881, 5.851], [9.337, 5.182, 12.032], [9.94, 9.098, 9.987], [7.696, 1.347, 9.672], [3.386, 0.126, 6.892], [2.486, 2.518, 10.587], [0.244, 4.663, 9.871], [2.026, 5.938, 6.055], [8.49, 0.015, 11.66], [4.594, 9.007, 11.794], [6.88, 3.78, 8.898], [6.88, 1.986, 5.198], [7.811, 8.13, 5.434], [4.512, 8.522, 8.879], [0.859, 4.606, 8.351], [6.992, 2.318, 12.046], [2.566, 3.791, 11.623], [1.22, 8.806, 6.545], [10.195, 4.04, 11.267], [5.37, 5.01, 10.566], [9.922, 4.499, 5.808], [8.8, 5.603, 5.413], [1.813, 5.718, 7.656], [5.887, 7.891, 8.36], [8.716, 9.02, 11.03], [1.011, 3.826, 12.281], [8.918, 7.905, 12.2], [4.932, 5.23, 7.812], [3.539, 5.602, 5.59], [1.399, 7.447, 10.52], [1.64, 0.99, 13.338], [0.9, 5.006, 5.292], [4.784, 9.394, 10.214], [0.999, 8.843, 9.788], [5.878, 8.888, 12.725], [8.764, 6.619, 14.339], [4.967, 3.49, 5.897], [1.839, 7.519, 5.802], [7.613, 8.302, 10.085], [8.409, 1.913, 5.774], [7.998, 6.759, 7.649], [3.024, 1.074, 8.136], [6.216, 5.238, 22.286], [7.328, 3.488, 21.996], [4.433, 10.496, 19.746], [10.049, 10.486, 21.798], [3.213, 3.298, 17.963], [7.658, 1.739, 23.81], [8.667, 1.885, 19.528], [4.849, 1.736, 23.762], [10.048, 3.481, 21.794], [3.552, 10.486, 23.385], [0.658, 8.729, 20.077], [2.079, 10.485, 21.993], [7.329, 10.491, 21.996], [1.969, 8.759, 18.378], [0.964, 1.736, 22.275], [5.965, 5.31, 20.131], [0.966, 8.736, 22.278], [2.407, 8.737, 23.808], [2.407, 1.738, 23.801], [8.804, 3.486, 23.383], [0.966, 5.234, 22.276], [9.956, 3.5, 19.739], [5.898, 1.728, 20.158], [0.5, 0.003, 18.156], [6.217, 8.74, 22.284], [5.719, 6.898, 18.086], [9.783, 7.019, 19.625], [8.312, 4.799, 16.714], [4.8, 10.489, 21.802], [4.461, 6.902, 19.735], [1.647, 9.988, 14.98], [8.803, 10.488, 23.385], [7.66, 5.237, 23.812], [1.961, 1.731, 18.379], [10.101, 1.737, 23.754], [4.85, 5.237, 23.76], [2.078, 6.986, 21.994], [6.213, 1.739, 22.285], [8.614, 8.71, 19.887], [6.708, 3.874, 14.5], [3.552, 6.985, 23.386], [3.55, 3.486, 23.385], [9.725, 10.44, 19.698], [10.046, 6.985, 21.794], [4.85, 8.736, 23.758], [3.346, 8.677, 19.905], [2.407, 5.236, 23.806], [0.532, 7.138, 17.992], [7.697, 1.957, 16.524], [8.806, 6.986, 23.386], [7.66, 8.742, 23.811], [0.689, 1.71, 20.147], [4.526, 3.477, 19.637], [3.427, 5.183, 19.784], [4.799, 6.986, 21.801], [10.102, 5.234, 23.751], [4.799, 3.486, 21.802], [2.079, 3.488, 21.989], [10.102, 8.731, 23.754], [6.948, 6.089, 12.688], [8.341, 7.118, 17.949], [5.778, 0.008, 18.237], [3.039, 10.499, 18.23], [7.054, 8.756, 18.345], [0.642, 5.259, 20.061], [7.328, 6.99, 22.001], [7.006, 1.599, 18.393], [7.109, 5.351, 18.334], [6.132, 3.513, 18.235], [8.661, 5.123, 19.576], [3.547, 3.634, 12.875], [5.914, 8.686, 20.072], [1.486, 1.388, 16.066], [1.028, 5.008, 15.881], [1.552, 9.037, 13.245], [8.046, 3.426, 15.458], [1.288, 3.08, 14.535], [3.218, 7.07, 17.957], [5.808, 4.069, 12.467], [9.454, 2.607, 11.179], [9.678, 2.696, 14.882], [10.357, 9.562, 15.532], [2.817, 8.861, 16.22], [3.378, 1.776, 19.95], [4.654, 6.79, 15.168], [0.485, 3.242, 18.078], [9.87, 6.384, 16.14], [6.13, 8.635, 16.347], [9.727, 0.879, 16.416], [6.482, 7.63, 14.242], [8.332, 10.38, 18.03], [4.449, 7.788, 16.528], [1.923, 5.117, 18.0]]}, "structure_after_r2SCAN": {"cell_angstrom": [10.5, 10.5, 29.0], "elements": "Si O Si Si Si O O O O Si O O Si O O O O O Si O O Si O O Si Si O Si O Si O O O O Si O O Si O Si O O O Si Si O Si Si Si O Si O O O Si O O O O O O O O Si O O O O O Si O O Hf O Hf O O O O O O Hf O O O Hf Hf O Hf O O Hf Hf Hf O O Hf O Hf O O Hf Hf Hf O Hf O O O Hf O O Hf Hf Hf O O O O O O Hf O O Hf O O O O O O O O O O Hf O O Hf Hf O O O O O O O Ti Ho O Ho O O O O O O O Ho O Ho Ho O Ti Ho", "tags": "000010011100010000011100110110011101101110000110110000111001101111001000221212122212212122222111211121122122221122122121122111222221111112111111111111111111111111111", "positions_angstrom": [[8.664, 9.329, 6.182], [10.185, 8.838, 6.121], [7.684, 6.596, 6.035], [7.259, 2.282, 8.461], [8.509, 6.377, 12.6], [2.057, 10.131, 6.103], [5.978, 1.662, 7.667], [2.678, 5.262, 10.902], [3.792, 7.584, 11.83], [2.884, 2.443, 8.968], [9.453, 3.037, 5.188], [3.985, 9.291, 7.578], [4.941, 5.082, 6.208], [1.798, 10.109, 10.543], [10.035, 4.465, 7.437], [1.264, 8.725, 8.166], [8.048, 9.364, 7.702], [1.68, 3.224, 8.234], [7.469, 8.053, 8.501], [3.717, 10.25, 12.358], [3.573, 7.274, 9.27], [2.105, 10.278, 12.138], [6.226, 5.941, 5.692], [8.746, 0.332, 5.571], [5.349, 4.369, 9.096], [2.898, 6.843, 10.671], [8.416, 2.32, 7.345], [8.182, 1.561, 11.245], [4.321, 3.118, 9.001], [5.539, 1.998, 6.121], [4.389, 0.881, 5.851], [9.403, 5.132, 12.098], [9.987, 9.181, 10.004], [7.663, 1.383, 9.72], [3.386, 0.126, 6.892], [2.482, 2.519, 10.565], [0.247, 4.669, 9.876], [2.026, 5.938, 6.055], [8.518, -0.003, 11.68], [4.624, 9.027, 11.771], [6.872, 3.775, 8.926], [6.88, 1.986, 5.198], [7.811, 8.13, 5.434], [4.512, 8.522, 8.879], [0.859, 4.606, 8.351], [7.123, 2.285, 12.197], [2.603, 3.79, 11.596], [1.22, 8.806, 6.545], [10.235, 4.018, 11.263], [5.282, 5.008, 10.532], [9.922, 4.499, 5.808], [8.8, 5.603, 5.413], [1.813, 5.718, 7.656], [5.887, 7.891, 8.36], [8.762, 9.016, 11.019], [1.051, 3.777, 12.272], [9.006, 7.851, 12.132], [4.932, 5.23, 7.812], [3.539, 5.602, 5.59], [1.408, 7.489, 10.53], [1.566, 0.928, 13.204], [0.9, 5.006, 5.292], [4.813, 9.41, 10.201], [1.027, 8.868, 9.761], [5.9, 8.867, 12.711], [8.5, 6.571, 14.247], [4.967, 3.49, 5.897], [1.839, 7.519, 5.802], [7.659, 8.297, 10.079], [8.409, 1.913, 5.774], [7.998, 6.759, 7.649], [3.024, 1.074, 8.136], [5.874, 4.863, 21.937], [6.986, 3.113, 21.646], [4.11, 10.138, 19.398], [9.707, 10.111, 21.449], [2.898, 2.958, 17.655], [7.316, 1.364, 23.46], [8.339, 1.537, 19.101], [4.508, 1.361, 23.412], [9.706, 3.106, 21.444], [3.21, 10.11, 23.035], [0.324, 8.372, 19.747], [1.738, 10.11, 21.643], [6.987, 10.116, 21.647], [1.651, 8.394, 18.05], [0.622, 1.36, 21.926], [5.65, 4.926, 19.793], [0.624, 8.361, 21.928], [2.066, 8.362, 23.458], [2.065, 1.363, 23.452], [8.462, 3.111, 23.033], [0.624, 4.859, 21.927], [9.608, 3.144, 19.392], [5.59, 1.352, 19.797], [0.166, -0.364, 17.812], [5.875, 8.365, 21.935], [5.398, 6.486, 17.736], [9.443, 6.661, 19.302], [8.146, 4.288, 16.551], [4.458, 10.114, 21.452], [4.146, 6.532, 19.384], [1.424, 9.797, 14.734], [8.461, 10.113, 23.035], [7.318, 4.862, 23.462], [1.638, 1.388, 18.056], [9.76, 1.362, 23.405], [4.508, 4.862, 23.411], [1.736, 6.611, 21.644], [5.872, 1.364, 21.936], [8.285, 8.356, 19.526], [6.48, 4.064, 14.422], [3.21, 6.61, 23.036], [3.208, 3.111, 23.035], [9.395, 10.085, 19.335], [9.705, 6.61, 21.445], [4.508, 8.36, 23.408], [3.028, 8.306, 19.567], [2.065, 4.86, 23.457], [0.201, 6.774, 17.689], [7.318, 1.59, 16.102], [8.464, 6.611, 23.036], [7.318, 8.367, 23.462], [0.341, 1.34, 19.811], [4.212, 3.108, 19.289], [3.117, 4.817, 19.482], [4.457, 6.611, 21.452], [9.76, 4.859, 23.402], [4.457, 3.111, 21.453], [1.737, 3.112, 21.64], [9.76, 8.356, 23.404], [6.951, 6.017, 12.381], [8.012, 6.717, 17.621], [5.445, -0.363, 17.882], [2.702, 10.149, 17.923], [6.73, 8.39, 17.984], [0.318, 4.889, 19.723], [6.986, 6.614, 21.652], [6.667, 1.226, 17.986], [6.793, 4.962, 18.015], [5.804, 3.142, 17.879], [8.323, 4.774, 19.298], [3.658, 3.579, 12.762], [5.596, 8.303, 19.716], [1.205, 1.133, 15.878], [0.786, 4.692, 15.67], [1.529, 8.987, 12.965], [7.736, 3.112, 15.144], [1.044, 2.86, 14.399], [2.885, 6.69, 17.639], [5.811, 3.984, 12.322], [9.505, 2.581, 11.168], [9.438, 2.471, 14.656], [10.097, 9.428, 15.116], [2.48, 8.523, 15.955], [3.065, 1.42, 19.632], [4.316, 6.476, 14.817], [0.174, 2.904, 17.765], [9.552, 5.931, 15.94], [5.794, 8.255, 16.055], [9.424, 0.615, 16.099], [6.21, 7.29, 13.998], [8.004, 10.018, 17.652], [4.104, 7.422, 16.201], [1.611, 4.765, 17.748]]}, "notes_on_the_results": {"known_limit": "Where our DFT code holds a lanthanide's 4f shell in the core, it uses pslibrary's PAW files with an added f projector. That projector was set by agreement with VASP, so a repeat in VASP isn't wholly independent. "}, "run_times": ["melt and quench of 2 cells with the learned potential PET-MAD, 64 runs (165 atoms): 2,099 to 6,058 s each on 4 vCPUs (AMD EPYC, Intel Xeon).", "r²SCAN relaxation in our DFT code, 128 runs (165 atoms): 140 to 911 s each on 16 vCPUs (AMD EPYC, Intel Xeon).", "HSE06 single point in our DFT code, 4 runs (165 atoms): 481 to 736 s each on 16 vCPUs (AMD EPYC)."]}